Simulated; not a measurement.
{"formula": "TiW4", "space_group": "C2/m", "property": "plasma frequency and Fermi velocity", "method": {"name": "r²SCAN", "program": "The DFT code and BoltzTraP2 26.3.1", "known_error": "In our tests on 28 metals, its plasma frequencies missed the measured ones by 13% in the median and were mostly too high, most of all in the magnets Fe and FeSn, at 1.7 and 2.6 times the measured."}, "notes": ["BoltzTraP2 interpolated the bands from 16526 irreducible k-points. The sums over the Fermi surface are at 300 K, without spin–orbit coupling. The plasma frequency is Drude's, unscreened. All electrons are taken to have one mean free path λ, which isn't calculated. Correlations that make electrons heavier are left out.", "These are the figures of the magnetic order that is given, and can change much with that order."], "caution": "The crystal's structure or ground state is in some doubt; see the notes after the results.", "structure": {"cell": {"a": 12.998, "b": 4.473, "c": 2.756, "beta": 98.16}, "sites": [["Ti", "2a", 0, 0, 0], ["W", "4i", 0.1994, 0, 0.7912], ["W", "4i", 0.3992, 0, 0.591]], "relaxed_in": "r²SCAN", "starting_structure": "a calculated one from the Alexandria database"}, "values": {"plasma_frequency_eV": 5.62, "rms_fermi_velocity_1e5_m_per_s": 5.95, "resistivity_times_mean_free_path_1e-16_ohm_m2": 10.3, "lowest_plasma_frequency_eV": 5.22, "highest_plasma_frequency_eV": 6.34, "resistivity_times_mean_free_path_along_best_axis_1e-16_ohm_m2": 8.13, "resistivity_times_mean_free_path_along_worst_axis_1e-16_ohm_m2": 12.1}, "ground_state": {"method": "r²SCAN", "program": "dft", "energy_above_hull_meV_per_atom": 28, "magnetic_order": "antiferromagnetic", "kind_of_order_is_decided_in_this_method": false}, "notes_on_the_results": {"notes": ["The plasma frequency is 6.34 eV at 22° from c, 5.25 at 18° from [101] and 5.22 along b, with a root mean square of 5.62. On their own k-mesh, these sums have 0.54 states per eV and atom at the Fermi level.", "The resistivity times λ is 8.13 × 10⁻¹⁶ Ω m² at 17° from c, 11.7 at 17° from the normal to the bc plane and 12.1 along b, with a harmonic mean of 10.3.", "The remaining notes are on the crystal's structure and ground state.", "The crystal lies 28 meV per atom above another structure of this formula, one from our own calculations in space group R-3m.", "The magnetic order is undecided, since the lowest states are too close to rank with confidence. DFT often gives a metal weak moments that the real one lacks, so this one's may not be real."]}, "run_times": {"this_property": ["r²SCAN single point with band energies, 44 runs (10 atoms, 624 k-points, spin-polarised): from 33 s (bands at 266 k-points) to 1.8 min (bands at 661 k-points) on 16 vCPUs (AMD EPYC), summing to 41 min.", "BoltzTraP2, band interpolation and Boltzmann transport, 3 runs (10 atoms): from 11 s (16 bands, 266 irreducible k-points) to 40 s (18 bands, 1,990 irreducible k-points) on 4 vCPUs (Intel Xeon), summing to 70 s.", "BoltzTraP2, band interpolation and Boltzmann transport, 2 runs (10 atoms, 18 bands): 96 s (5,929 irreducible k-points) and 16 min (16,526 irreducible k-points) on 32 vCPUs (Intel Xeon).", "Together these used 21 vCPU-hours."]}}